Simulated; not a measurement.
{"formula": "SrSiO3", "space_group": "Pm-3m", "property": "orbital make-up of the electronic states", "method": {"name": "r²SCAN, with Löwdin's projections of the states", "program": "our DFT code", "known_error": "In our tests on 61 crystals, our DFT code and VASP agreed within 0.05 eV on a centre and 1 point on a share nine times in ten, but another choice of orbitals often changes a share by 10 to 60% of itself, and typically moves a centre by 0.1 eV, or by 0.3 for an early metal's d and 0.7 for a metal's p."}, "notes": ["Our DFT code projects the states on free atoms' orbitals, made orthogonal by Löwdin's method, and our own script averages over energy, so counts and shares are approximate.", "A shell's centre is the mean energy of the middle 80% of its filled states, over all its element's atoms, and its marks are the means around their 10% and 90% points. Its count includes its share of the bonds, so a formally empty shell has one too.", "What a shell has below the lowest energy that is counted, as in the 2s bands of N, O and F, is left out, so its count can be short.", "Energies are from the valence-band top, and states are counted down to −12 eV. A shell may have gaps between its marks, so its centre is a mean and needn't be a level. Weight in a distant band can pull a mark far out, and the centre too.", "The shares of the highest filled and the lowest empty state are means over any states that are degenerate with them. Those within 0.3 eV can differ, since a flatter band nearby can outweigh that state.", "The empty d shell of Sr is projected on for the shares, and not for the counts.", "The d shell of Sr is wide enough to take in part of the neighbours' states, so its weight in the filled states can be too high.", "The remaining notes are on the crystal's structure and ground state.", "The gap in r²SCAN is typically 20 to 30% too narrow, by our tests."], "caution": "Some of these results are doubtful; see the notes after them.", "values": {"filled_shells": {"Si 3p": {"electrons_per_atom": 0.9, "centre_eV": -6.07, "lower_mark_eV": -8.2, "upper_mark_eV": -3.4}, "O 2p": {"electrons_per_atom": 5.2, "centre_eV": -2.91, "lower_mark_eV": -6.8, "upper_mark_eV": -0.8}}, "shares_within_0.3_eV_of_the_valence_band_top_percent": {"O 2p": 98, "Sr 4d": 2, "the rest": 1}, "shares_within_0.3_eV_of_the_conduction_band_bottom_percent": {"O 2p": 2, "Si 3p": 1, "the rest": 97}, "shares_of_the_highest_filled_state_percent": {"O 2p": 99, "the rest": 1}, "shares_of_the_lowest_empty_state_percent": {"the rest": 100}}, "structure": {"cell": {"a": 3.658}, "sites": [["Sr", "1a", 0, 0, 0], ["Si", "1b", 0.5, 0.5, 0.5], ["O", "3c", 0, 0.5, 0.5]], "relaxed_in": "r²SCAN", "starting_structure": "a guess, made by putting other elements into a known structure and scaling its cell"}, "ground_state": {"method": "r²SCAN", "program": "our DFT code", "energy_above_hull_meV_per_atom": 278, "magnetic_order": "none"}, "notes_on_the_results": {"notes": ["The rest of the states lies in shells that aren't named, such as most elements' outer s, or in no orbital, as between the atoms. At the conduction-band bottom it is so large that the named shells are a poor description. Most metals' empty p shells aren't projected on, so their neighbours' counts and shares take in part of that weight.", "The remaining notes are on the crystal's structure and ground state.", "The crystal's relaxation began in space group Pnma with 20 atoms in the primitive cell, and ended within 0.03 Å of the higher symmetry of space group Pm-3m.", "The crystal lies 278 meV per atom above another structure of this formula, a measured one (COD 2006166) in space group C2/c."]}, "run_times": {"this_property": ["Our DFT code, r²SCAN single point with density of states, 2 runs (5 atoms, 7×7×7 k-mesh, 15×15×15 k-mesh for the density of states): 4 s each on 4 vCPUs (AMD EPYC).", "Of these, the runs added for the analysis of the shells (methods run: r²SCAN) used 16 vCPU-seconds.", "Of these, the runs added for the analysis of the band edges (methods run: r²SCAN) used 16 vCPU-seconds.", "A calculation may also rest on runs that weren't added for it."]}}